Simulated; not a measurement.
{"formula": "EuMoO4Cl", "space_group": "P-1", "property": "Bader charges", "method": {"name": "r²SCAN, with Bader's analysis of the density", "program": "our DFT code", "known_error": "In our tests on over 100 crystals, our DFT code's and VASP's mean charges of an element differed by 0.01 e in the median, and by about 0.3 e at most, in perchlorates, where our DFT code's match a calculation with all the electrons."}, "notes": ["Sites are numbered by element in the order of the structure's list, and are given only where an element's atoms differ by 0.05 e or more.", "A Bader charge is not an oxidation state: in a salt it's usually smaller, and in an alloy it also counts how the atoms share the space.", "Our own script averages the atoms' charges, and gives any maximum of the density on a bond between two like atoms of a non-metal or metalloid to those atoms.", "The remaining notes are on the crystal's structure and ground state.", "r²SCAN puts Eu's filled 4f levels too high, which narrows the gap of a compound of divalent Eu or closes it, and its volume can be 5% too small. It also binds trivalent Eu too weakly, by about 0.6 eV for each Eu atom beyond its usual error, in our test against measurement.", "Beside the open 4f shell of trivalent Ce, Eu or Yb, the gap in r²SCAN usually opens at the 4f levels, and was 4 to 8 times too narrow in our tests on five oxides.", "r²SCAN can choose the wrong magnetic order, or give one to a crystal that really has none."], "caution": "The crystal's structure or ground state is in some doubt; see the notes after the results.", "structure": {"cell": {"a": 6.309, "b": 6.467, "c": 6.926, "alpha": 75.81, "beta": 76.96, "gamma": 70.75}, "sites": [["Eu", "2i", 0.2285, 0.2211, 0.3782], ["Mo", "2i", 0.3692, 0.3586, 0.7641], ["O", "2i", 0.1134, 0.4937, 0.662], ["O", "2i", 0.3137, 0.2834, 0.0263], ["O", "2i", 0.4516, 0.4695, 0.3013], ["O", "2i", 0.4856, 0.1186, 0.6466], ["Cl", "2i", 0.0004, 0.9763, 0.2673]], "relaxed_in": "r²SCAN", "starting_structure": "a calculated one from the Materials Project"}, "values": {"mean_charges_e": {"Eu": 2.17, "Mo": 2.76, "O": -1.07, "Cl": -0.66}, "charges_of_unlike_sites_e": {"O1": -1.09, "O2": -1.03, "O3": -1.04, "O4": -1.11}, "mean_basin_volumes_Å3": {"Eu": 15.3, "Mo": 11.0, "O": 16.7, "Cl": 31.7}}, "ground_state": {"method": "r²SCAN", "program": "our DFT code", "energy_above_hull_meV_per_atom": 0, "magnetic_order": "ferromagnetic", "kind_of_order_is_decided_in_this_method": false}, "notes_on_the_results": {"notes": ["The basins leave out 2% of the cell, where the density is under 0.001 electrons per bohr³.", "The remaining notes are on the crystal's structure and ground state.", "The crystal's relaxation began in space group C2/m with 14 atoms in the primitive cell, and didn't keep that symmetry.", "Its Eu has a moment of about 6 μB, which marks it as trivalent, or nearly so. The real trivalent ion has no moment in its ground state, since its orbital moment, which is left out here, cancels its spin. r²SCAN also puts its one empty majority-spin 4f level at or just above the Fermi level, which closes any real gap or makes it far too narrow.", "The magnetic order is undecided, since the lowest states are too close to rank with confidence.", "The gap depends on the order: in r²SCAN and on the same k-points, another state, with opposed spins and no net moment, has a gap that is 0.07 eV wider."]}, "run_times": {"this_property": ["Our DFT code, r²SCAN single point with Bader charges (28 atoms, 80 k-points, spin-polarised): 2.4 min on 16 vCPUs (Intel Xeon)."]}}